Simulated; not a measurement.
{"formula": "GaAsO4", "space_group": "P3_121", "property": "elastic stiffness", "method": {"name": "r²SCAN, from the stresses under strains of about 1% with the atoms relaxed, at 0 K", "program": "dft", "known_error": "In our tests of r²SCAN on semiconductors and insulators without moments, the bulk modulus was typically 6% from the measured one (167 crystals), and the shear modulus 4%, mostly too high (57)."}, "notes": ["The constants are the independent ones, in Voigt's notation, with x along a and y in the plane of a and b.", "The first three moduli are a polycrystal's, as Hill's means of Reuss's and Voigt's bounds, and they give the sound speeds and the Debye temperature. The hydrostatic bulk modulus is a single crystal's, in the limit of zero pressure. The minimum conductivity is Cahill's estimate of what vibrations alone would carry in the same solid fully disordered, at high temperature, and isn't the crystal's.", "An elastically stable crystal can still have unstable vibrations.", "The remaining notes are on the crystal's structure and ground state.", "The gap in r²SCAN is typically 20 to 30% too narrow, by our tests."], "values": {"bulk_modulus_GPa": 37.7, "shear_modulus_GPa": 22.9, "young_modulus_GPa": 57.2, "poisson_ratio": 0.25, "elastically_stable": true, "elastic_constants_GPa": {"C11": 55.2, "C12": 22.4, "C13": 24.1, "C33": 99.3, "C44": 28.4, "C14": -0.3}, "density_g_per_cm3": 4.2, "hydrostatic_bulk_modulus_GPa": 36.4, "bulk_modulus_bounds_GPa": [36.4, 39.0], "shear_modulus_bounds_GPa": [21.9, 23.9], "universal_anisotropy_index": 0.53, "bulk_over_shear_modulus": 1.64, "young_moduli_along_x_y_z_GPa": [43.8, 43.8, 84.3], "linear_compressibilities_along_x_y_z_per_TPa": [11.5, 11.5, 4.49], "longitudinal_sound_speed_km_per_s": 4.03, "transverse_sound_speed_km_per_s": 2.34, "mean_sound_speed_km_per_s": 2.59, "debye_temperature_K": 322, "minimum_lattice_thermal_conductivity_W_per_m_K": 0.84}, "measured": ["The measured elastic constants are C₁₁ = 59.3 GPa, C₁₂ = 21.1 GPa, C₃₃ = 103.5 GPa, C₄₄ = 30.7 GPa and C₆₆ = 19.1 GPa, by Brillouin spectroscopy, on a single crystal (Bhalerao et al., Inorganic Chemistry, 2010).", "Crystals usually soften as they warm, so a modulus that is measured at room temperature tends to lie below the true one at 0 K.", "Measured: C11 59.32 GPa (single crystal, Brillouin spectroscopy).", "Measured: density 4.2 g/cm³ (hexagonal).", "Measured: density 4.2 g/cm³ (hexagonal, calculated from X-ray cell)."], "structure": {"cell": {"a": 4.999, "c": 11.441}, "sites": [["Ga", "3a", 0.4511, 0, "1/3"], ["As", "3b", 0.4492, 0, "5/6"], ["O", "6c", 0.0801, 0.6826, 0.2835], ["O", "6c", 0.1015, 0.7044, 0.7949]], "relaxed_in": "r²SCAN", "starting_structure": "a measured one from the Crystallography Open Database"}, "ground_state": {"method": "r²SCAN", "program": "dft", "energy_above_hull_meV_per_atom": 0, "magnetic_order": "none"}, "run_times": {"this_property": ["r²SCAN relaxation in a fixed cell for the elastic constants, 5 runs (18 atoms, 72 k-points): from 11 s (1 step) to 55 s (5 steps) on 16 vCPUs (AMD EPYC), summing to 2.8 min."]}}